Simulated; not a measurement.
{"formula": "Ba4CaTe5", "space_group": "R-3m", "property": "refractive index and optical absorption", "method": {"name": "r²SCAN+rVV10 by independent particles, moved to HSE06's gap, without excitons, local fields, phonons or spin–orbit coupling", "program": "dft", "known_error": "In our tests on 54 crystals with direct gaps over 1.2 eV, it missed the refractive index measured below the gap by 3% on average, while Abbe numbers were about a quarter too high, and absorption near the edge was often only half the measured."}, "notes": ["The onsets share the error of HSE06's gap. In our tests on 150 semiconductors to which it gave 1 to 4 eV, HSE06 missed the measured gap by 0.3 eV on average, and was up to about 1 eV too narrow in ionic ones.", "Coordinates of k are in the reciprocal axes of the conventional cell.", "The remaining notes are on the crystal's structure and ground state.", "The gap in r²SCAN+rVV10 is typically 20 to 30% too narrow, by our tests.", "With spin–orbit coupling a gap in r²SCAN+rVV10 is usually too narrow, so it needn't be nearer the real one than the gap without."], "caution": "Some of these results are doubtful; see the notes after them.", "values": {"refractive_index_at_long_wavelengths": 2.35, "electronic_permittivity": 5.53, "refractive_index_at_589_nm": 2.56, "refractive_index_at_589_nm_by_polarisation": {"across c": 2.56, "along c": 2.57}, "birefringence_at_long_wavelengths": 0.007, "birefringence_at_589_nm": 0.013, "abbe_number": null, "onset_of_direct_absorption_at_1_per_μm_eV": 2.75, "onset_above_band_gap_eV": 0.55, "onset_of_direct_absorption_at_10_per_μm_eV": 2.89, "direct_absorption_at_589_nm_per_μm": 0, "efficiency_of_an_ideal_solar_cell_0.5_μm_thick_by_direct_absorption_percent": 6.0}, "structure": {"cell": {"a": 4.863, "c": 59.753}, "sites": [["Ba", "6c", 0, 0, 0.2012], ["Ba", "6c", 0, 0, 0.3963], ["Ca", "3a", 0, 0, 0], ["Te", "3b", 0, 0, 0.5], ["Te", "6c", 0, 0, 0.0975], ["Te", "6c", 0, 0, 0.3051]], "relaxed_in": "r²SCAN+rVV10", "starting_structure": "a calculated one from the Alexandria database"}, "ground_state": {"method": "r²SCAN+rVV10", "program": "dft", "energy_above_hull_meV_per_atom": 18, "magnetic_order": "none"}, "notes_on_the_results": {"notes": ["Every transition is moved up by 0.44 eV, which makes the least direct gap 2.75 eV, as in HSE06. The band gap in HSE06 is 2.20 eV, and without phonons nothing is absorbed between the two.", "The transition across r²SCAN+rVV10's least direct gap, at the zone-boundary point k = (0, 0.5, 1), is allowed: its Kane energy 2|p|²/m is 3.20 eV, as a mean over polarisations (3.1 across c and 3.4 along c). That is summed over the 2 transitions within about 0.03 eV of the lowest.", "Up to 10 eV, the mean ε₂, smoothed by 0.1 eV, has peaks of 8.5 at 5.7 eV and 2.1 at 9.4 eV.", "The mean index rises by 0.2377 from 656 to 486 nm, for an Abbe number of 6.6, which doesn't count, since with phonons the crystal would absorb some of that light across its indirect gap.", "Sunlight (AM1.5G) offers 10.6 mA/cm² above the band gap of 2.20 eV, of which a film 500 nm thick on a mirror, with no reflection at its front, absorbs 3.5 by direct transitions. With only the radiative loss of a perfect absorber with that gap, a film's efficiency would be 6.0%. With so indirect a gap a real film also absorbs with a phonon's help, as silicon does, and could be far more efficient.", "Spin–orbit coupling, which is left out, narrows the least direct gap by 0.27 eV, and may move the onsets by as much."]}, "run_times": {"this_property": ["HSE06 single point with band energies (10 atoms, 25 k-points, bands at 3 k-points): 16 s on 16 vCPUs (AMD EPYC).", "r²SCAN+rVV10 single point with independent-particle optics (10 atoms, 49 k-points, 158 bands, k·p interpolation between the k-points): 51 s on 4 vCPUs (AMD EPYC).", "r²SCAN+rVV10 single point with independent-particle optics (10 atoms, 49 k-points, 1 k-point for the optics, 48 empty bands): 23 s on 4 vCPUs (AMD EPYC).", "Together these used 9.2 vCPU-minutes."]}}